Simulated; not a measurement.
{"formula": "Ni2Cu", "space_group": "P-3m1", "property": "Bader charges", "method": {"name": "r²SCAN, with Bader's analysis of the density", "program": "our DFT code", "known_error": "In our tests on over 100 crystals, our DFT code's and VASP's mean charges of an element differed by 0.01 e in the median, and by about 0.3 e at most, in perchlorates, where our DFT code's match a calculation with all the electrons."}, "notes": ["A Bader charge is not an oxidation state: in a salt it's usually smaller, and in an alloy it also counts how the atoms share the space.", "Our own script averages the atoms' charges, and gives any maximum of the density on a bond between two like atoms of a non-metal or metalloid to those atoms.", "Electrons between the atoms, as in an electride, count as an atom's unless the density has a maximum there.", "The remaining notes are on the crystal's structure and ground state.", "r²SCAN can give a metal moments that are too large, or that the real one lacks, and can choose the wrong order."], "values": {"mean_charges_e": {"Ni": -0.01, "Cu": 0.02}, "mean_basin_volumes_Å3": {"Ni": 10.8, "Cu": 10.8}}, "structure": {"cell": {"a": 2.474, "c": 6.104}, "sites": [["Ni", "2d", "1/3", "2/3", 0.3376], ["Cu", "1a", 0, 0, 0]], "relaxed_in": "r²SCAN", "starting_structure": "a calculated one from the Alexandria database"}, "ground_state": {"method": "r²SCAN", "program": "our DFT code", "energy_above_hull_meV_per_atom": 37, "magnetic_order": "ferromagnetic"}, "run_times": {"this_property": ["Our DFT code, r²SCAN single point with Bader charges (3 atoms, 7,200 k-points, spin-polarised): 2.1 min on 4 vCPUs (AMD EPYC)."]}}